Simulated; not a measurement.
{"material": "amorphous Si₅₁La₃₆Al₁₃ oxide", "nominal_atomic_percent": {"Al": 4.72, "La": 13.07, "O": 63.7, "Si": 18.51}, "how_its_cells_were_made": "The learned potential PET-MAD-S 1.6 cooled 6 melts of about 101 atoms (starting temperature 3900 to 4200 K) at 85 to 93 K/ps, with its pressure corrected to DFT's, to 45% of their starting temperature, and then to 300 K in a few ps. VASP, in r²SCAN+rVV10 without spin, then relaxed each glass's atoms and volume at 0 K. Springs kept the hot anions from pairing. So fast a quench leaves more disorder than a real glass has, and the composition may really crystallise or unmix.", "cells": 6, "density": {"method": "The volume that VASP's r²SCAN+rVV10 gave after the learned potential's quench.", "known_error": "It was 4% from the measured density (root mean square) in 45 oxide glasses and dense films.", "g_per_cm3": 4.09}, "thermal_conductivity": {"method": "Calculated by the harmonic theory of Allen and Feldman, in r²SCAN+rVV10 without spin, by our plane-wave PAW DFT code. That relaxed each cell's atoms again at its volume, to 0.003 eV/Å, and found its force constants by perturbation theory, at 500 eV and Γ. They were interpolated to 4×4×4 wavevectors, with the long-ranged forces of the Born charges. A mode's diffusivity sums its couplings to the others by the heat flux, and we gave that sum's delta function a Gaussian's standard deviation of 1.2 to 1.3 meV, which is four spacings of the lower half of the modes. The modes have Bose–Einstein statistics, and the structure is frozen at every temperature. Anharmonicity, the long free paths of sound waves, any electrons' heat and a film's interfaces are left out.", "known_error": "It usually reads low, and it failed its check on films. For about 55 bulk oxide glasses at room temperature, it gave a median 0.8 of the measured value, and 0.65 to 1.1 for eight in ten. About a quarter of those were measured as diffusivities, which we multiplied by our own heat capacities. For 19 oxide and nitride films the median was 0.8 too, but that range was 0.5 to 1.6, and it predicted the changes between one laboratory's films no better than assuming none. In–Zn and In–Ga–Zn oxides read 0.45 to 0.75, and no oxide of Hf or Zr could be checked. Other temperatures are nearly unchecked, and the cold values can be much lower still, as Si₃N₄'s was at 100 K.", "numerical_tests": "In tests on three to fourteen oxide cells each, other k-points, a higher cutoff or HSE06 moved the value at 300 K by under 2%. Twice the atoms moved Al₂O₃'s by 2%, and SiO₂'s by −1 ± 8%. VASP's force constants, with our own sum, agreed within 3% in two cells.", "cautions": ["Some of these results are doubtful; see the notes after them."], "at_300_k_w_per_m_k": 0.66, "its_standard_error_over_the_cells": 0.02, "by_cell_at_300_k_w_per_m_k": {"1": 0.735, "2": 0.609, "3": 0.663, "4": 0.646, "5": 0.669, "6": 0.64}, "thermal_diffusivity_at_300_k_mm2_per_s": 0.333, "by_temperature_w_per_m_k": {"100 K": 0.359, "150 K": 0.477, "200 K": 0.559, "250 K": 0.617, "300 K": 0.66, "400 K": 0.718, "500 K": 0.753, "600 K": 0.775}, "notes_on_the_results": {"cautions": ["In cells 4 and 5, some interpolated modes away from Γ are imaginary, and are left out."]}}, "minimum_thermal_conductivity": {"method": "Cahill and Pohl's formula, for comparison, with the speeds of sound from Voigt's averages of VASP's r²SCAN+rVV10 elastic constants. For those a learned potential proposed how the ions follow a strain.", "known_error": "For about 75 oxides and nitrides, the value at 300 K was a median 1.0 times the measured one, and 0.7 to 1.6 for eight in ten. Such cells' Young's moduli average about a fifth under the measured ones, so the speeds are probably a tenth low.", "longitudinal_and_transverse_speeds_km_per_s": [4.97, 2.63], "at_300_k_w_per_m_k": 0.88, "at_high_temperature_w_per_m_k": 0.97}, "thermodynamics": {"method": "Our harmonic sums over the same r²SCAN+rVV10 modes of our DFT code, at constant volume.", "known_error": "They weren't checked against measurements. They leave out anharmonicity, expansion, the glass transition and the configurational entropy.", "heat_capacity_j_per_g_k": {"100 K": 0.206, "150 K": 0.301, "200 K": 0.376, "250 K": 0.436, "300 K": 0.485, "400 K": 0.554, "500 K": 0.599, "600 K": 0.629}, "vibrational_entropy_at_300_k_j_per_k_and_mole_of_atoms": 18.2, "zero_point_energy_mev_per_atom": 84.9}, "vibrations": {"method": "Our sums over the same harmonic r²SCAN+rVV10 modes and Allen–Feldman diffusivities of our DFT code, with the cells pooled. A participation ratio is 1 where all atoms share a mode's energy equally.", "known_error": "They weren't checked against measurements. In four cells of various glasses, VASP's wavenumbers agreed within about 5 cm⁻¹ (root mean square). So small a cell describes the lowest band poorly, and overstates a localised mode's participation ratio.", "columns": ["per cent of the modes", "their mean diffusivity in mm²/s", "per cent of the conductivity at 300 K", "their mean participation ratio at Γ", "per cent of the infrared intensity at Γ, by the Born charges of every cell"], "by_wavenumber_per_cm": {"0 to 100": [9.6, 0.575, 24.4, 0.2, 1.2], "100 to 200": [16.5, 0.395, 27.8, 0.37, 6.2], "200 to 300": [13.9, 0.308, 16.9, 0.41, 6.9], "300 to 400": [12.2, 0.284, 12.2, 0.38, 7.8], "400 to 500": [11.7, 0.287, 10.3, 0.4, 11.2], "500 to 600": [6.9, 0.203, 3.7, 0.33, 4.6], "600 to 700": [4.5, 0.143, 1.3, 0.2, 4.3], "700 to 800": [4.6, 0.099, 0.8, 0.17, 6.2], "800 to 900": [4.3, 0.066, 0.4, 0.08, 10.2], "900 to 1000": [8.1, 0.147, 1.2, 0.16, 23.8], "1000 to 1100": [6.2, 0.209, 1.0, 0.14, 13.9], "1100 to 1200": [1.4, 0.16, 0.1, 0.05, 3.2], "1200 to 1300": [0.1, 0.076, 0.0, 0.02, 0.5]}}, "dielectric_response": {"method": "Perturbation theory in r²SCAN+rVV10 by our DFT code, on a shifted 2×2×2 mesh, with the ions' part from the harmonic modes at Γ. One soft mode can dominate that part in a cell, so these are medians over every cell.", "known_error": "These weren't themselves checked against measurements. In 356 oxide cells both constants were a median 2% above those of a method in VASP, whose static constant erred by about 25% against measured oxides. That one was 1.6 to 1.8 times too high for five of nine films with much La or Zr, and only 0.4 to 0.6 of the four highest measured constants, those of Nb₂O₅, SrTa₂O₆, LaLuO₃ and a bismuth borate.", "electronic_dielectric_constant": 3.0, "static_dielectric_constant": 11.6, "mean_born_charges_e": {"Al": 2.76, "La": 3.96, "O": -1.94, "Si": 3.19}}, "run_times": ["r²SCAN+rVV10 relaxation, perturbation theory with a field and Allen–Feldman sums in our DFT code, 6 runs (99 to 102 atoms): 314 to 602 s each on 16 vCPUs (AMD EPYC)."]}